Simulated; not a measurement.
{"material": "Y(0001) on Ti₂N(110) (anti-rutile structure)", "family": "metal films on conducting carbides and nitrides", "design": {"metal": "Y(0001)", "substrate": "Ti2N(110)"}, "interface": "Y(0001) on Ti₂N(110) (anti-rutile structure)", "metal_structure": "hcp", "model": "A clean film on a clean face, at 0 K. It is strained to a common cell with at least six of its atoms to a layer, and never to a smaller one or a multiple of that, even where the two lattices match, so it usually meets the face at many different sites. The work of adhesion is the work to part them, or twice the metal's surface energy if that is less. The contact angle follows from it by the Young–Dupré equation.", "method": "r²SCAN+rVV10 with PAW at 450 eV, in the DFT code. The learned potential PET-MAD searched for the face's reconstruction and the film's placing, and DFT relaxed the lowest that it found, with the ceramic's lower half held and the film's outer layers rigid. There is no dipole correction. Each material's crystal and surface energy, and an insulator's band edges, were calculated once beforehand, and aren't among this design's timed runs.", "check_against_measurements": {"summary": "The work of adhesion was compared with published wetting, mostly read at second hand (Samsonov 1980, Xiao 1996, Nicholas 1998, Frage 2002, and others). Nearly all is of liquid drops, whose works were divided by 0.78, the median ratio of the liquids' measured tensions to the calculated surface energies. Only six pairs on these crystals were scored, too few for a verdict. Changes between Ag, Cu, Co and Ni on TiN were 0.89 J/m² off, against 1.68 for predicting none. The one change of substrate was 2.7 J/m² off, against a single doubtful angle for Co on ZrN, so the least change is supported only for a change of metal. On TiN and TiC, Ag, Cu, Co and Sn came out 0.5 to 1.2 J/m² too high. Pairs that reacted in the laboratory or were disputed were left out, though some are allowed here, such as Co on TiC. The angle was not scored, and the height is unchecked. Those six are all on the rock salt structure. Two that were found later, Cu on Mo₂C and Ag on Ti₂SnC, were missed by 0.1 and 0.2 J/m². The second was calculated to wet fully, so its value is just twice silver's surface energy. The other structures are unchecked, as are films of Sb, Bi and compounds.", "properties": {"work of adhesion": {"bar": "missed, with an error in a change of 1.30 J/m² where at most 0.45 was allowed, on 4 independent changes where 8 were needed", "least_change_taken_as_resolved": "1.5 J/m²"}}}, "work_of_adhesion_J_per_m2": 2.42, "work_to_part_J_per_m2": 2.64, "work_to_part_before_sides_relax_J_per_m2": 2.93, "work_to_part_by_PET_MAD_J_per_m2": 2.16, "given_back_as_sides_relax_J_per_m2": {"film": 0.24, "ceramic": 0.06}, "contact_angle_degrees": 0, "metal_surface_energy_J_per_m2": 1.21, "ceramic_surface_energy_mean_of_both_faces_J_per_m2": 2.87, "first_layer_above_highest_ceramic_atom_angstrom": 1.99, "first_layer_to_nearest_ceramic_atom": {"Y–Ti": {"least_angstrom": 2.67, "mean_angstrom": 2.91, "film_atoms": 11, "film_atoms_near_the_least": 8, "near_means_within_angstrom": 0.35}, "Y–N": {"least_angstrom": 2.52, "mean_angstrom": 3.53, "film_atoms": 11, "film_atoms_near_the_least": 3, "near_means_within_angstrom": 0.35}}, "in_the_top_angstrom_of_a_cell_of_the_bare_face": "1 Ti", "area_angstrom2": 126.1, "film_principal_strains": [0.0361, -0.0494], "angle_as_laid_between_film_shortest_in_plane_bond_and_face_shortest_repeat_degrees": 32.2, "k_mesh": [4, 1, 1], "crystals": ["Ti₂N is indexed in P42/mnm, with a = 4.925 Å, c = 3.019 Å, as DFT relaxed it. It started from the Crystallography Open Database's entry 1100031, which PET-MAD relaxed first."], "structure_relaxed_by_PET_MAD": {"cell_angstrom": [[0.0, -6.037, 0.0], [20.895, -3.019, 0.0], [0.0, 0.0, 31.398]], "elements": ["Ti", "Ti", "Ti", "Ti", "Ti", "Ti", "N", "N", "N", "N", "N", "N", "Ti", "Ti", "Ti", "Ti", "Ti", "Ti", "Ti", "Ti", "Ti", "Ti", "Ti", "Ti", "N", "N", "N", "N", "N", "N", "Ti", "Ti", "Ti", "Ti", "Ti", "Ti", "Ti", "Ti", "Ti", "Ti", "Ti", "Ti", "Ti", "Ti", "Ti", "Ti", "Ti", "Ti", "Ti", "Ti", "Ti", "Ti", "Ti", "Ti", "N", "N", "N", "N", "N", "N", "N", "N", "N", "N", "N", "N", "Ti", "Ti", "Ti", "Ti", "Ti", "Ti", "Ti", "Ti", "Ti", "Ti", "Ti", "Ti", "N", "N", "N", "N", "N", "N", "Ti", "Ti", "Ti", "Ti", "Ti", "Ti", "Ti", "Ti", "Ti", "Ti", "Ti", "Ti", "N", "N", "N", "N", "N", "N", "Ti", "Ti", "Ti", "Ti", "Ti", "Ti", "Y", "Y", "Y", "Y", "Y", "Y", "Y", "Y", "Y", "Y", "Y", "Y", "Y", "Y", "Y", "Y", "Y", "Y", "Y", "Y", "Y", "Y", "Y", "Y", "Y", "Y", "Y", "Y", "Y", "Y", "Y", "Y", "Y", "Y", "Y", "Y", "Y", "Y", "Y", "Y", "Y", "Y", "Y", "Y"], "positions_angstrom": [[10.447, -6.04, 5.5], [3.482, -6.04, 5.5], [10.447, -3.021, 5.5], [3.482, -3.021, 5.5], [17.412, -6.04, 5.5], [17.412, -3.021, 5.5], [10.446, -4.53, 6.791], [3.481, -4.53, 6.791], [10.446, -1.511, 6.791], [3.481, -1.511, 6.791], [17.411, -4.53, 6.791], [17.411, -7.548, 6.791], [8.34, -4.53, 6.793], [1.375, -4.53, 6.793], [8.34, -1.511, 6.793], [1.375, -1.511, 6.793], [15.305, -4.53, 6.793], [15.305, -7.548, 6.793], [12.552, -4.53, 6.791], [5.587, -4.53, 6.791], [12.552, -7.548, 6.791], [5.587, -1.511, 6.791], [19.517, -4.53, 6.791], [19.517, -7.548, 6.791], [13.929, -6.039, 6.722], [6.964, -6.039, 6.722], [13.929, -3.02, 6.722], [6.964, -3.02, 6.722], [20.894, -6.039, 6.722], [20.894, -3.02, 6.722], [10.447, -6.038, 8.202], [3.482, -6.038, 8.202], [10.447, -3.02, 8.202], [3.482, -3.02, 8.202], [17.412, -6.038, 8.202], [17.412, -3.02, 8.202], [13.929, -6.037, 8.864], [6.964, -6.037, 8.864], [13.929, -3.019, 8.864], [6.964, -3.019, 8.864], [20.894, -6.037, 8.864], [20.894, -3.019, 8.864], [11.863, -4.528, 10.272], [4.898, -4.528, 10.272], [11.863, -7.546, 10.272], [4.898, -1.509, 10.272], [18.828, -4.528, 10.272], [18.828, -7.546, 10.272], [9.032, -4.528, 10.272], [2.067, -4.528, 10.272], [9.032, -1.509, 10.272], [2.067, -1.509, 10.272], [15.997, -4.528, 10.272], [15.997, -7.546, 10.272], [13.93, -4.528, 10.272], [6.965, -4.528, 10.272], [13.93, -7.546, 10.272], [6.965, -1.509, 10.272], [0.0, -1.509, 10.272], [0.0, -4.528, 10.272], [10.447, -6.037, 10.272], [3.482, -6.037, 10.272], [10.447, -3.019, 10.272], [3.482, -3.019, 10.272], [17.412, -6.037, 10.272], [17.412, -3.019, 10.272], [13.931, -6.034, 11.708], [6.967, -6.033, 11.706], [13.93, -3.014, 11.664], [6.964, -3.014, 11.666], [0.003, -3.014, 11.709], [0.004, 0.004, 11.669], [10.449, -6.056, 12.338], [3.492, -6.036, 12.355], [10.447, -3.03, 12.334], [3.476, -3.02, 12.355], [17.413, -6.059, 12.34], [17.416, -3.028, 12.336], [10.444, -4.575, 13.768], [3.483, -4.533, 13.789], [10.442, -1.531, 13.759], [3.483, -1.514, 13.785], [17.414, -4.575, 13.768], [17.411, -7.569, 13.766], [8.356, -4.5, 13.719], [1.382, -4.536, 13.843], [8.34, -1.516, 13.786], [1.396, -1.475, 13.723], [15.326, -4.504, 13.685], [15.3, -7.554, 13.823], [12.534, -4.502, 13.708], [5.574, -4.492, 13.726], [12.55, -7.548, 13.797], [5.587, -1.514, 13.831], [19.507, -4.5, 13.74], [19.521, -7.551, 13.783], [13.93, -6.007, 13.884], [6.971, -6.01, 13.871], [13.929, -3.013, 13.741], [6.965, -3.01, 13.748], [-0.001, -2.993, 13.876], [0.003, 0.008, 13.751], [10.447, -6.101, 15.097], [3.67, -6.052, 15.123], [10.436, -3.068, 15.07], [3.312, -3.028, 15.124], [17.398, -6.096, 15.1], [17.419, -3.072, 15.072], [6.861, -5.71, 16.403], [4.929, -2.66, 17.288], [2.127, -5.657, 17.321], [10.375, -5.349, 17.793], [8.497, -2.457, 17.286], [14.012, -5.572, 16.41], [12.228, -8.408, 17.286], [17.63, -5.359, 17.793], [15.79, -8.394, 17.402], [21.094, -5.717, 16.402], [19.469, -8.54, 17.204], [8.208, -6.297, 20.148], [6.464, -3.305, 20.203], [4.554, -6.248, 19.924], [12.19, -6.368, 20.263], [10.223, -3.198, 20.287], [15.769, -6.34, 20.282], [13.965, -3.42, 20.133], [19.755, -6.328, 20.126], [17.757, -9.241, 20.296], [2.533, -3.224, 19.947], [21.485, -9.358, 20.202], [6.385, -5.408, 23.056], [4.486, -2.39, 23.056], [2.586, -5.408, 23.056], [10.184, -5.408, 23.056], [8.285, -2.39, 23.056], [13.983, -5.408, 23.056], [12.084, -8.427, 23.056], [17.782, -5.408, 23.056], [15.883, -8.427, 23.056], [21.581, -5.408, 23.056], [19.682, -8.427, 23.056], [8.285, -6.414, 25.898], [6.385, -3.396, 25.898], [4.486, -6.414, 25.898], [12.084, -6.414, 25.898], [10.184, -3.396, 25.898], [15.883, -6.414, 25.898], [13.983, -3.396, 25.898], [19.682, -6.414, 25.898], [17.782, -9.433, 25.898], [2.586, -3.396, 25.898], [21.581, -9.433, 25.898]]}, "structure_relaxed_by_DFT": {"cell_angstrom": [[0.0, -6.037, 0.0], [20.895, -3.019, 0.0], [0.0, 0.0, 31.398]], "elements": ["Ti", "Ti", "Ti", "Ti", "Ti", "Ti", "N", "N", "N", "N", "N", "N", "Ti", "Ti", "Ti", "Ti", "Ti", "Ti", "Ti", "Ti", "Ti", "Ti", "Ti", "Ti", "N", "N", "N", "N", "N", "N", "Ti", "Ti", "Ti", "Ti", "Ti", "Ti", "Ti", "Ti", "Ti", "Ti", "Ti", "Ti", "Ti", "Ti", "Ti", "Ti", "Ti", "Ti", "Ti", "Ti", "Ti", "Ti", "Ti", "Ti", "N", "N", "N", "N", "N", "N", "N", "N", "N", "N", "N", "N", "Ti", "Ti", "Ti", "Ti", "Ti", "Ti", "Ti", "Ti", "Ti", "Ti", "Ti", "Ti", "N", "N", "N", "N", "N", "N", "Ti", "Ti", "Ti", "Ti", "Ti", "Ti", "Ti", "Ti", "Ti", "Ti", "Ti", "Ti", "N", "N", "N", "N", "N", "N", "Ti", "Ti", "Ti", "Ti", "Ti", "Ti", "Y", "Y", "Y", "Y", "Y", "Y", "Y", "Y", "Y", "Y", "Y", "Y", "Y", "Y", "Y", "Y", "Y", "Y", "Y", "Y", "Y", "Y", "Y", "Y", "Y", "Y", "Y", "Y", "Y", "Y", "Y", "Y", "Y", "Y", "Y", "Y", "Y", "Y", "Y", "Y", "Y", "Y", "Y", "Y"], "positions_angstrom": [[10.447, -6.04, 5.5], [3.482, -6.04, 5.5], [10.447, -3.021, 5.5], [3.482, -3.021, 5.5], [17.412, -6.04, 5.5], [17.412, -3.021, 5.5], [10.446, -4.53, 6.791], [3.481, -4.53, 6.791], [10.446, -1.511, 6.791], [3.481, -1.511, 6.791], [17.411, -4.53, 6.791], [17.411, -7.548, 6.791], [8.34, -4.53, 6.793], [1.375, -4.53, 6.793], [8.34, -1.511, 6.793], [1.375, -1.511, 6.793], [15.305, -4.53, 6.793], [15.305, -7.548, 6.793], [12.552, -4.53, 6.791], [5.587, -4.53, 6.791], [12.552, -7.548, 6.791], [5.587, -1.511, 6.791], [19.517, -4.53, 6.791], [19.517, -7.548, 6.791], [13.929, -6.039, 6.722], [6.964, -6.039, 6.722], [13.929, -3.02, 6.722], [6.964, -3.02, 6.722], [20.894, -6.039, 6.722], [20.894, -3.02, 6.722], [10.447, -6.038, 8.202], [3.482, -6.038, 8.202], [10.447, -3.02, 8.202], [3.482, -3.02, 8.202], [17.412, -6.038, 8.202], [17.412, -3.02, 8.202], [13.929, -6.037, 8.864], [6.964, -6.037, 8.864], [13.929, -3.019, 8.864], [6.964, -3.019, 8.864], [20.894, -6.037, 8.864], [20.894, -3.019, 8.864], [11.863, -4.528, 10.272], [4.898, -4.528, 10.272], [11.863, -7.546, 10.272], [4.898, -1.509, 10.272], [18.828, -4.528, 10.272], [18.828, -7.546, 10.272], [9.032, -4.528, 10.272], [2.067, -4.528, 10.272], [9.032, -1.509, 10.272], [2.067, -1.509, 10.272], [15.997, -4.528, 10.272], [15.997, -7.546, 10.272], [13.93, -4.528, 10.272], [6.965, -4.528, 10.272], [13.93, -7.546, 10.272], [6.965, -1.509, 10.272], [0.0, -1.509, 10.272], [0.0, -4.528, 10.272], [10.447, -6.037, 10.272], [3.482, -6.037, 10.272], [10.447, -3.019, 10.272], [3.482, -3.019, 10.272], [17.412, -6.037, 10.272], [17.412, -3.019, 10.272], [13.931, -6.032, 11.71], [6.962, -6.034, 11.707], [13.931, -3.016, 11.658], [6.96, -3.015, 11.662], [0.004, -3.014, 11.706], [0.006, 0.004, 11.663], [10.448, -6.047, 12.339], [3.484, -6.04, 12.342], [10.446, -3.019, 12.335], [3.482, -3.022, 12.342], [17.41, -6.048, 12.338], [17.413, -3.018, 12.335], [10.443, -4.553, 13.74], [3.477, -4.548, 13.748], [10.446, -1.526, 13.734], [3.489, -1.53, 13.747], [17.421, -4.555, 13.739], [17.412, -7.561, 13.734], [8.346, -4.499, 13.748], [1.372, -4.542, 13.817], [8.336, -1.513, 13.777], [1.398, -1.479, 13.706], [15.326, -4.504, 13.706], [15.298, -7.556, 13.819], [12.537, -4.502, 13.707], [5.569, -4.502, 13.708], [12.559, -7.553, 13.809], [5.594, -1.526, 13.818], [19.517, -4.496, 13.743], [19.523, -7.546, 13.77], [13.93, -6.008, 13.908], [6.962, -6.014, 13.893], [13.929, -3.016, 13.756], [6.971, -3.017, 13.77], [0.005, -2.993, 13.89], [-0.007, 0.007, 13.777], [10.456, -6.087, 15.061], [3.624, -6.069, 15.083], [10.437, -3.047, 15.055], [3.346, -3.048, 15.086], [17.406, -6.086, 15.065], [17.429, -3.047, 15.051], [6.696, -5.752, 16.395], [4.848, -2.668, 17.272], [2.189, -5.67, 17.303], [10.266, -5.47, 17.718], [8.359, -2.555, 17.094], [13.964, -5.641, 16.406], [12.205, -8.497, 17.239], [17.667, -5.449, 17.718], [15.744, -8.476, 17.291], [21.205, -5.739, 16.385], [19.553, -8.591, 17.05], [8.18, -6.298, 20.016], [6.475, -3.306, 20.113], [4.56, -6.207, 19.824], [12.204, -6.316, 20.108], [10.2, -3.184, 20.127], [15.764, -6.311, 20.117], [13.971, -3.407, 20.049], [19.774, -6.314, 20.011], [17.768, -9.226, 20.145], [2.497, -3.187, 19.823], [21.457, -9.357, 20.119], [6.384, -5.429, 22.899], [4.484, -2.41, 22.899], [2.585, -5.429, 22.899], [10.183, -5.429, 22.899], [8.283, -2.41, 22.899], [13.982, -5.429, 22.899], [12.082, -8.448, 22.899], [17.781, -5.429, 22.899], [15.881, -8.448, 22.899], [21.58, -5.429, 22.899], [19.68, -8.448, 22.899], [8.283, -6.435, 25.741], [6.384, -3.417, 25.741], [4.484, -6.435, 25.741], [12.082, -6.435, 25.741], [10.183, -3.417, 25.741], [15.881, -6.435, 25.741], [13.982, -3.417, 25.741], [19.68, -6.435, 25.741], [17.781, -9.454, 25.741], [2.585, -3.417, 25.741], [21.58, -9.454, 25.741]]}, "work_of_adhesion_is_capped": "The calculated work to part is larger than the metal's own work of cohesion, so the work of adhesion is the latter. The work to part is the interface's, and a margin of under about 0.1 J/m² doesn't settle which would break first.", "run_times": ["search of a film's placings with PET-MAD (152 atoms): 98 s on 16 vCPUs (AMD EPYC).", "r²SCAN+rVV10 relaxation of a slab, 5 runs (44 to 152 atoms): 39 to 427 s each on 16 vCPUs (AMD EPYC, Intel Xeon)."]}